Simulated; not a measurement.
{"formula": "SrAu2Al3", "space_group": "C2/m", "property": "electric field gradients and quadrupole couplings", "method": {"name": "r²SCAN", "program": "dft", "known_error": "These runs use's own PAW data, which differ from the ground state's."}, "notes": ["The gradients are for atoms at rest. Vzz is the tensor's principal value of largest size. A coupling is the size of eQVzz/h, for the isotope's tabulated quadrupole moment Q (Stone, IAEA, INDC(NDS)-0833, 2021). A site's number counts its element's sites in the structure's order.", "Spin–orbit coupling is left out, which can move the gradients at and beside Au. In our tests it moved some heavy elements' by next to nothing, and Bi's in Bi₂Se₃ by over half."], "caution": "Some of these results are doubtful; see the notes after them.", "structure": {"cell": {"a": 15.38, "b": 4.301, "c": 8.423, "beta": 112.97}, "sites": [["Sr", "4i", 0.147, 0, 0.0831], ["Au", "4i", 0.1708, 0, 0.6242], ["Au", "4i", 0.4864, 0, 0.8234], ["Al", "4i", 0.015, 0, 0.3466], ["Al", "4i", 0.3239, 0, 0.5602], ["Al", "4i", 0.3785, 0, 0.2707]], "relaxed_in": "r²SCAN", "starting_structure": "a calculated one from the Alexandria database"}, "values": {"sites": {"Sr": {"Vzz_1e21_V_per_m2": 3.46, "asymmetry": 0.02, "isotope": "87Sr", "quadrupole_coupling_size_MHz": 25.5, "highest_NQR_line_MHz": 4.25}, "Au1": {"Vzz_1e21_V_per_m2": -12.9, "asymmetry": 0.71, "Vzz_axis": "along b", "isotope": "197Au", "quadrupole_coupling_size_MHz": 170, "highest_NQR_line_MHz": 92.0}, "Au2": {"Vzz_1e21_V_per_m2": -8.46, "asymmetry": 0.57, "Vzz_axis": "along c", "isotope": "197Au", "quadrupole_coupling_size_MHz": 112, "highest_NQR_line_MHz": 58.9}, "Al1": {"Vzz_1e21_V_per_m2": 1.47, "asymmetry": 0.58, "isotope": "27Al", "quadrupole_coupling_size_MHz": 5.2, "highest_NQR_line_MHz": 1.47}, "Al2": {"Vzz_1e21_V_per_m2": -0.57, "asymmetry": 0.67, "isotope": "27Al", "quadrupole_coupling_size_MHz": 2.0, "highest_NQR_line_MHz": 0.56}, "Al3": {"Vzz_1e21_V_per_m2": 3.98, "asymmetry": 0.3, "isotope": "27Al", "quadrupole_coupling_size_MHz": 14.1, "highest_NQR_line_MHz": 4.16}}}, "ground_state": {"method": "r²SCAN", "program": "dft", "energy_above_hull_meV_per_atom": 75, "magnetic_order": "none"}, "notes_on_the_results": {"notes": ["At Au2, a coarser mesh of k-points changes the gradient by 6%.", "By Löwdin's projections in the DFT code, Au1's d orbitals hold 9.52 electrons, and dxy + dx²−y² − (dxz + dyz)/2 − dz² is +0.04, with z along the axis of Vzz; Au2's d orbitals hold 9.56 electrons, and dxy + dx²−y² − (dxz + dyz)/2 − dz² is −0.02, with z along the axis of Vzz. These counts move charge from anions to cations, so they compare only between sites with like neighbours, and to about 0.03 electron. A positive imbalance makes Vzz more positive, but uneven p orbitals, which aren't counted, often outweigh it.", "The gradient at Au1 and Au2 is less sure than the known error says. Those of linear gold(I) were 11 to 38% too small, and those of square-planar gold(III) up to 1.9 mm/s off, most of all where the measured one is near zero.", "At Sr, Al1, Al2 and Al3, a coarser mesh of k-points may change the gradient by up to a quarter, or by 0.04 × 10²¹ V/m² where it is small.", "The remaining notes are on the crystal's structure and ground state.", "Another structure of this formula, one from Alexandria in space group C2/m too but with its atoms arranged differently, lies 49 meV per atom below the crystal."]}, "run_times": {"this_property": ["r²SCAN single point with electric field gradients (12 atoms, 864 k-points): 2.1 min on 4 vCPUs (Intel Xeon).", "r²SCAN single point with electric field gradients on a coarser k-mesh as a check (12 atoms, 432 k-points): 92 s on 4 vCPUs (Intel Xeon).", "r²SCAN single point (12 atoms, 384 k-points): 19 s on 16 vCPUs (Intel Xeon).", "Together these used 20 vCPU-minutes."]}}